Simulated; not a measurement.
{"material": "amorphous Zr₀.₉Al₀.₁O₁.₉₅ on AlGaAs₂", "family": "amorphous insulators on silicon, germanium and other cubic channels", "design": {"channel": "AlGaAs2", "host": "Zr", "guest": "Al", "share": 0.1, "nitrogen": 0}, "what": "one cell of amorphous Zr₀.₉Al₀.₁O₁.₉₅", "formula": "Al4Zr31O68", "method": "Quenched from the melt with the learned potential PET-MAD, which also gave the vibrations, and relaxed with its cell in r²SCAN (our DFT code). The gap with vibrations is from one snapshot, so its difference from the gap at rest is noisy. A gap is at Γ. It passes over one filled level for every 20 anions, and up to as many empty ones that are spread over fewer than ten atoms. The optical permittivity is from r²SCAN in VASP.", "check_against_measurements": {"summary": "This method failed its check, against internal photoemission from one group on 12 channels and photoemission from seven groups on silicon. Between channels, a change in the insulator's conduction edge over the channel's valence edge was 0.68 eV off (root mean square), where 0.5 was allowed and predicting no change gives 0.70. A change of insulator was 0.69 eV off for electrons, against 0.64, and 0.87 for holes, against 0.92. Without silica, both were about twice as far off as predicting no change. Against internal photoemission, the conduction edges of insulators other than silica lay 0.5 eV too low on silicon, on average, and 0.5 eV too high on germanium. Barriers for holes were 0.7 eV too high on average, and Al₂O₃'s and HfO₂'s on silicon 0.9 to 2.3 eV too high. Nine of the alloy channels weren't compared, SiGe among them. The channel's gap, which the barrier for electrons subtracts, is unchecked, as are the density, the permittivity and the bonds.", "properties": {}}, "caveats": ["By our own rule, a cell is partly crystallised if its cations' strongest Bragg peak is over half a perfect crystal's. Glassy ones have 0.15 to 0.4 of it, and some lie between.", "The hybrid's gaps of these glasses can miss those of real films by about 2 eV either way. Silica's is 9.9 eV against a measured 8.9 (Afanas'ev and Stesmans, 2000)."], "quench_ps": 14.1, "partly_crystallised": false, "density_g_cm3": 5.006, "optical_permittivity_zz": 4.252, "gap_ev": {"r2scan": 4.137, "hse06": 5.227, "dielectric_dependent_pbe0": 5.854, "dielectric_dependent_pbe0_with_vibrations": 5.623}, "cations": {"Al": {"anions_around": 4.5, "median_bond_angstrom": 1.785}, "Zr": {"anions_around": 6.484, "median_bond_angstrom": 2.133}}, "largest_force_left_ev_angstrom": 0.054, "structure_from_learned_potential": {"lattice_angstrom": [[11.027, 0.0, 0.0], [0.0, 11.027, 0.0], [0.0, 0.0, 11.027]], "sites_fractional": [["O", 0.5336, 0.9528, 0.2401], ["O", 0.8293, 0.7096, 0.6148], ["O", 0.5293, 0.8066, 0.5454], ["O", 0.6672, 0.2823, 0.5589], ["Zr", 0.2896, 0.4983, 0.0383], ["Zr", 0.4747, 0.9366, 0.4164], ["O", 0.0497, 0.7834, 0.6882], ["Zr", 0.0025, 0.1489, 0.3375], ["O", 0.6808, 0.247, 0.2716], ["O", 0.3087, 0.1641, 0.6463], ["Zr", 0.0451, 0.1193, 0.7103], ["O", 0.8784, 0.129, 0.1915], ["Zr", 0.1354, 0.4039, 0.2581], ["O", 0.0018, 0.9266, 0.0959], ["O", 0.3032, 0.5073, 0.2294], ["Zr", 0.5245, 0.6376, 0.4474], ["Zr", 0.5915, 0.03, 0.9163], ["Zr", 0.5342, 0.3381, 0.9135], ["O", 0.7152, 0.9468, 0.6739], ["Zr", 0.5415, 0.3698, 0.2076], ["O", 0.3102, 0.4305, 0.6287], ["Zr", 0.2544, 0.6814, 0.3095], ["O", 0.9758, 0.0027, 0.8404], ["Al", 0.2175, 0.4999, 0.5107], ["O", 0.3165, 0.0124, 0.4356], ["O", 0.3407, 0.3447, 0.9273], ["O", 0.1154, 0.5673, 0.3775], ["O", 0.2597, 0.8614, 0.8805], ["O", 0.1685, 0.2042, 0.2822], ["O", 0.653, 0.3091, 0.0535], ["Zr", 0.2819, 0.3044, 0.757], ["O", 0.333, 0.7367, 0.1231], ["O", 0.6271, 0.6875, 0.3042], ["Zr", 0.8838, 0.0281, 0.0083], ["O", 0.0873, 0.5427, 0.6018], ["O", 0.9706, 0.8028, 0.445], ["O", 0.0992, 0.5387, 0.1099], ["O", 0.124, 0.772, 0.2183], ["O", 0.5804, 0.5472, 0.602], ["O", 0.214, 0.7808, 0.4645], ["Zr", 0.2682, 0.1914, 0.4556], ["Zr", 0.7407, 0.5742, 0.6991], ["Zr", 0.1075, 0.9137, 0.5073], ["Al", 0.7473, 0.6219, 0.2117], ["O", 0.575, 0.4479, 0.3896], ["O", 0.4212, 0.7719, 0.3378], ["O", 0.0911, 0.1322, 0.5138], ["Zr", 0.8248, 0.3075, 0.1313], ["O", 0.4767, 0.4609, 0.0603], ["Zr", 0.7551, 0.3613, 0.4113], ["Zr", 0.1688, 0.7041, 0.8111], ["O", 0.8194, 0.499, 0.5074], ["O", 0.49, 0.9535, 0.7625], ["O", 0.4305, 0.2659, 0.4428], ["O", 0.0709, 0.7456, 0.9531], ["O", 0.2987, 0.602, 0.8906], ["O", 0.2055, 0.1437, 0.8633], ["O", 0.6248, 0.6515, 0.0889], ["Zr", 0.5087, 0.7787, 0.1623], ["Zr", 0.7584, 0.108, 0.5826], ["O", 0.4757, 0.3101, 0.7382], ["O", 0.6971, 0.056, 0.0664], ["O", 0.354, 0.5761, 0.4556], ["Al", 0.0314, 0.4535, 0.7197], ["O", 0.192, 0.3352, 0.0915], ["O", 0.6286, 0.7231, 0.7772], ["O", 0.8687, 0.1962, 0.7077], ["O", 0.8464, 0.6995, 0.0945], ["Zr", 0.2949, 0.1851, 0.0601], ["Zr", 0.7038, 0.7393, 0.9498], ["O", 0.4281, 0.2357, 0.1716], ["O", 0.6635, 0.4424, 0.8334], ["O", 0.0933, 0.3076, 0.7248], ["O", 0.8454, 0.1847, 0.4398], ["O", 0.0736, 0.5381, 0.846], ["O", 0.6283, 0.0405, 0.4451], ["Zr", 0.9458, 0.8217, 0.2581], ["O", 0.7781, 0.9046, 0.9041], ["O", 0.8774, 0.6484, 0.3116], ["Zr", 0.4969, 0.3738, 0.568], ["O", 0.8745, 0.4432, 0.7297], ["Zr", 0.9522, 0.6287, 0.4806], ["O", 0.2519, 0.0162, 0.0986], ["O", 0.6616, 0.1888, 0.8436], ["O", 0.8697, 0.4313, 0.9956], ["O", 0.0424, 0.9758, 0.3363], ["O", 0.8412, 0.6628, 0.8503], ["Zr", 0.8873, 0.8591, 0.7326], ["Zr", 0.1822, 0.8578, 0.0634], ["Zr", 0.9678, 0.5872, 0.9955], ["Zr", 0.3107, 0.0129, 0.7879], ["O", 0.9516, 0.3433, 0.2773], ["Al", 0.5874, 0.8494, 0.6876], ["O", 0.438, 0.1227, 0.9374], ["O", 0.79, 0.9102, 0.2643], ["O", 0.1754, 0.9778, 0.6747], ["O", 0.5577, 0.8603, 0.0011], ["O", 0.8926, 0.2088, 0.9721], ["Zr", 0.6928, 0.056, 0.2564], ["O", 0.7395, 0.4598, 0.2255], ["Zr", 0.8054, 0.3116, 0.8435], ["O", 0.9312, 0.9921, 0.6055], ["O", 0.1895, 0.3629, 0.4343]]}, "structure_after_r2scan": {"lattice_angstrom": [[10.987, 0.201, -0.058], [0.201, 11.037, -0.017], [-0.058, -0.017, 11.01]], "sites_fractional": [["O", 0.533, 0.9522, 0.238], ["O", 0.8278, 0.713, 0.6167], ["O", 0.5383, 0.8071, 0.542], ["O", 0.664, 0.2863, 0.559], ["Zr", 0.2841, 0.4935, 0.0377], ["Zr", 0.4811, 0.9365, 0.4135], ["O", 0.0515, 0.7845, 0.6868], ["Zr", 0.0047, 0.1501, 0.3387], ["O", 0.68, 0.2503, 0.2732], ["O", 0.3175, 0.1574, 0.6499], ["Zr", 0.0458, 0.1199, 0.7129], ["O", 0.8763, 0.1295, 0.1924], ["Zr", 0.1362, 0.4015, 0.2594], ["O", 0.0008, 0.9225, 0.0948], ["O", 0.3069, 0.4991, 0.2314], ["Zr", 0.5266, 0.6389, 0.4453], ["Zr", 0.5927, 0.0314, 0.9085], ["Zr", 0.5364, 0.3534, 0.9121], ["O", 0.7128, 0.9543, 0.6785], ["Zr", 0.536, 0.3715, 0.2089], ["O", 0.302, 0.4281, 0.6307], ["Zr", 0.256, 0.6783, 0.3101], ["O", 0.9753, 0.0022, 0.8425], ["Al", 0.2135, 0.4996, 0.5103], ["O", 0.3227, 0.0144, 0.4313], ["O", 0.3419, 0.3373, 0.9312], ["O", 0.1184, 0.5689, 0.379], ["O", 0.2578, 0.852, 0.8789], ["O", 0.1719, 0.2006, 0.2847], ["O", 0.654, 0.3172, 0.0543], ["Zr", 0.2852, 0.2974, 0.7585], ["O", 0.3326, 0.7334, 0.1223], ["O", 0.6291, 0.691, 0.3036], ["Zr", 0.8816, 0.0282, 0.0097], ["O", 0.0827, 0.5439, 0.6029], ["O", 0.9663, 0.8047, 0.446], ["O", 0.1013, 0.5394, 0.1127], ["O", 0.1246, 0.7701, 0.2182], ["O", 0.5805, 0.5506, 0.6025], ["O", 0.214, 0.7812, 0.4627], ["Zr", 0.2696, 0.1898, 0.4615], ["Zr", 0.742, 0.5765, 0.6981], ["Zr", 0.1035, 0.9125, 0.5102], ["Al", 0.7491, 0.6219, 0.2119], ["O", 0.572, 0.4507, 0.3885], ["O", 0.4204, 0.7709, 0.3377], ["O", 0.0924, 0.13, 0.5146], ["Zr", 0.8251, 0.3103, 0.1331], ["O", 0.4735, 0.4658, 0.0603], ["Zr", 0.7537, 0.3641, 0.4135], ["Zr", 0.1712, 0.6968, 0.81], ["O", 0.8176, 0.5027, 0.5086], ["O", 0.4883, 0.9493, 0.7598], ["O", 0.4261, 0.2714, 0.4439], ["O", 0.0723, 0.7395, 0.9516], ["O", 0.3036, 0.5947, 0.8899], ["O", 0.2001, 0.1439, 0.8596], ["O", 0.6264, 0.6513, 0.087], ["Zr", 0.5074, 0.779, 0.1592], ["Zr", 0.7564, 0.1127, 0.5799], ["O", 0.4752, 0.3212, 0.7381], ["O", 0.6921, 0.0622, 0.0621], ["O", 0.3573, 0.5699, 0.4619], ["Al", 0.0325, 0.4513, 0.7193], ["O", 0.1899, 0.3313, 0.0917], ["O", 0.631, 0.7261, 0.7768], ["O", 0.8659, 0.1963, 0.711], ["O", 0.8474, 0.6971, 0.0944], ["Zr", 0.2966, 0.1804, 0.0611], ["Zr", 0.7054, 0.7405, 0.9509], ["O", 0.4335, 0.2331, 0.1676], ["O", 0.6647, 0.4518, 0.8341], ["O", 0.0953, 0.3048, 0.7176], ["O", 0.8486, 0.1911, 0.4436], ["O", 0.0805, 0.5294, 0.8479], ["O", 0.6333, 0.0419, 0.4407], ["Zr", 0.9459, 0.8207, 0.2581], ["O", 0.7793, 0.9044, 0.9047], ["O", 0.879, 0.6493, 0.3114], ["Zr", 0.4875, 0.3852, 0.5659], ["O", 0.8761, 0.4418, 0.7327], ["Zr", 0.9485, 0.632, 0.4828], ["O", 0.2485, 0.0124, 0.0917], ["O", 0.6561, 0.1966, 0.8484], ["O", 0.8718, 0.4314, 0.9982], ["O", 0.039, 0.9747, 0.3371], ["O", 0.8449, 0.661, 0.8512], ["Zr", 0.8893, 0.8638, 0.7348], ["Zr", 0.1808, 0.8534, 0.0616], ["Zr", 0.9685, 0.5844, 0.9934], ["Zr", 0.3099, 0.0048, 0.7944], ["O", 0.9545, 0.3424, 0.2763], ["Al", 0.5919, 0.8511, 0.6846], ["O", 0.4289, 0.1064, 0.9331], ["O", 0.7882, 0.9112, 0.2501], ["O", 0.176, 0.9768, 0.6753], ["O", 0.5609, 0.8637, 0.0019], ["O", 0.8917, 0.2084, 0.974], ["Zr", 0.6885, 0.0592, 0.2499], ["O", 0.7403, 0.4617, 0.2305], ["Zr", 0.8049, 0.3129, 0.8451], ["O", 0.9296, 0.9937, 0.6069], ["O", 0.183, 0.3611, 0.4373]]}, "run_times": ["r²SCAN and HSE06 on the channel's crystal in our DFT code (8 atoms): 41 s on 16 vCPUs (AMD EPYC).", "melt, quench and vibrations of the glass with PET-MAD, 6 runs (103 atoms): 2,084 to 2,220 s each on 4 vCPUs (AMD EPYC).", "r²SCAN relaxation of the glass in our DFT code, 6 runs (103 atoms): 127 to 911 s each on 16 vCPUs (AMD EPYC, Intel Xeon).", "levels of the glass in our DFT code, once with HSE06 and twice with dielectric-dependent PBE0, 6 runs (103 atoms): 203 to 425 s each on 16 vCPUs (AMD EPYC, Intel Xeon).", "melt and quench of the insulator on the channel with PET-MAD, 10 runs (227 atoms): 588 to 1,374 s each on 16 vCPUs (AMD EPYC, Intel Xeon).", "r²SCAN relaxation of the stack in our DFT code, 10 runs (227 atoms): 173 to 424 s each on 16 vCPUs (AMD EPYC, Intel Xeon)."]}